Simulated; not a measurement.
{"formula": "ZrCrSi", "space_group": "Pnma", "property": "magnetic ordering temperature, exchange couplings and magnons", "method": {"name": "r²SCAN linear response, with a classical Monte Carlo", "program": "The DFT code and UppASD 6.0.2"}, "notes": ["The spins are turned slightly, with all the electrons free to relax, and the energy is mapped on E = −Σ J e·e over pairs of unit vectors, so a positive J favours parallel spins.", "The Curie–Weiss temperature is much rougher than an ordering temperature, and can have the wrong sign where couplings compete.", "A coupling's neighbours are the number of such pairs that an atom of its first site has, on average.", "The remaining notes are on the crystal's structure and ground state.", "A real form can lie above another if it is made at high pressure or temperature. DFT can also misrank two forms, as r²SCAN puts rutile above anatase, and hcp Co above bcc.", "r²SCAN puts the magnetic metals Cr, Fe and Co too low in energy beside many of their compounds, so one that has been made can seem unstable, most of all where that element is among its competing phases.", "r²SCAN can give a metal moments that are too large, or that the real one lacks, and can choose the wrong order.", "r²SCAN's large moments on Cr made several metals' volumes over 5% too large in our tests."], "caution": "Some of these results are doubtful; see the notes after them.", "values": {"neel_temperature_K": 1000, "mean_field_temperature_K": 1570, "curie_weiss_temperature_K": -1470, "model_keeps_the_order": true, "magnon_bandwidth_meV": 343, "fastest_magnon_speed_km_per_s": 110, "slowest_magnon_speed_km_per_s": 87, "mean_spins_with_what_they_induce_μB": {"Cr": 2.5}, "chief_couplings": [{"pair": "Cr–Cr", "distance_Å": 2.72, "neighbours": 2, "spins": "opposed", "J_meV": -148.8}, {"pair": "Cr–Cr", "distance_Å": 3.7, "neighbours": 2, "spins": "parallel", "J_meV": -18.0}, {"pair": "Cr–Cr", "distance_Å": 4.66, "neighbours": 4, "spins": "opposed", "J_meV": -16.6}, {"pair": "Cr–Cr", "distance_Å": 5.38, "neighbours": 2, "spins": "opposed", "J_meV": -11.4}, {"pair": "Cr–Cr", "distance_Å": 5.85, "neighbours": 4, "spins": "parallel", "J_meV": 9.9}, {"pair": "Cr–Cr", "distance_Å": 5.9, "neighbours": 2, "spins": "opposed", "J_meV": 8.8}, {"pair": "Cr–Cr", "distance_Å": 7.0, "neighbours": 4, "spins": "opposed", "J_meV": -7.2}, {"pair": "Cr–Cr", "distance_Å": 7.0, "neighbours": 4, "spins": "parallel", "J_meV": 1.3}]}, "structure": {"cell": {"a": 6.721, "b": 3.7, "c": 7.93}, "sites": [["Zr", "4c", 0.0324, 0.25, 0.1709], ["Cr", "4c", 0.1309, 0.25, 0.5586], ["Si", "4c", 0.2632, 0.25, 0.8643]], "relaxed_in": "r²SCAN", "starting_structure": "a calculated one from the Materials Project"}, "ground_state": {"method": "r²SCAN", "program": "dft", "energy_above_hull_meV_per_atom": 25, "magnetic_order": "antiferromagnetic"}, "notes_on_the_results": {"notes": ["In this calculation it is a metal. The moment on Zr (0.20 μB) counts as induced, and not as a spin. Induced moments are by Hirshfeld's partitioning.", "All of one atom's couplings add up to: Cr +405 meV. In such a sum each counts as positive where it favours this order. The model fades them out between 12 and 24 Å, and each sum is of the faded ones, though the chief couplings are given whole. In the model, parallel spins lie 392 meV per spin above this order, with the structure held.", "In the model this order is stable against every small turn, so no spiral, canting or other order lies lower.", "The magnons are from linear spin-wave theory without anisotropy. The higher magnons would be broadened by the electrons' spin flips.", "The response is on a k-mesh of 500 points, with a smearing of 0.1 eV.", "A metal's distant couplings converge slowly. In our test on 142 metals of up to 16 atoms, by the force theorem, a k-mesh 1.5 times as fine, with the couplings faded out by 36 Å, changed the mean-field temperature by a median 1%. It changed those stiffnesses and magnon speeds that we would give as values by a median 3%, and one in ten by over 14%, and it reversed the order's stability against small turns in 9 of the metals.", "The remaining notes are on the crystal's structure and ground state.", "The crystal lies 25 meV per atom above another structure of this formula, one built by analogy with a form of ZrVSi, in space group P4/nmm."]}, "run_times": {"this_property": ["r²SCAN single point (12 atoms, 84 k-points, spin-polarised, light settings): 50 s on 4 vCPUs (AMD EPYC).", "r²SCAN single point with exchange couplings (12 atoms, 500 k-points, spin-polarised): 6.2 min on 16 vCPUs (Intel Xeon).", "UppASD, classical Heisenberg Monte Carlo temperature scan with the model's ground state and spin waves (4 spins and 2,336 couplings per cell, supercells of some thousands of spins): 5.8 min on 4 vCPUs (AMD EPYC).", "Together these used 2.1 vCPU-hours."]}}